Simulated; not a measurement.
{"formula": "Li4Np3Se8", "space_group": "R-3m", "property": "band gap", "method": {"name": "HSE06, without phonons or spin–orbit coupling", "program": "dft", "known_error": "We have no test on such magnets, and in our tests on four magnetic dioxides of actinides HSE06 missed the measured gap by 0.3 eV on average."}, "notes": ["Whether the gap is direct is judged in the zone of the magnetic cell, which is twice as large as the crystal's primitive cell and folds its bands.", "Spin–orbit coupling, which is left out, splits a partly filled f shell, and may change this gap markedly.", "The remaining notes are on the crystal's structure and ground state.", "A partly filled 5f shell has several states in r²SCAN, and a calculation can end in one that is up to 0.1 eV per atom above the lowest, with another gap and another ranking of the magnetic orders.", "The ground state's moments on neptunium are the spins alone, without the orbital moments that spin–orbit coupling brings. The real moments on neptunium, and their order, may be quite different, or they may vanish.", "r²SCAN puts the filled 5f levels of neptunium too high and the empty ones too low, so the real gap may be much wider than r²SCAN's.", "r²SCAN+rVV10 can choose the wrong magnetic order, or give one to a crystal that really has none."], "caution": "The crystal's structure or ground state is in some doubt; see the notes after the results.", "values": {"band_gap_eV": 1.89, "gap_type": "indirect", "least_direct_gap_eV": 1.95, "band_gap_with_spin_orbit_eV": null}, "structure": {"cell": {"a": 8.151, "c": 20.183}, "sites": [["Li", "3a", 0, 0, 0], ["Li", "3b", 0, 0, 0.5], ["Li", "6c", 0, 0, 0.3665], ["Np", "9d", 0.5, 0, 0.5], ["Se", "6c", 0, 0, 0.2443], ["Se", "18h", 0.1637, 0.8363, 0.0885]], "relaxed_in": "r²SCAN+rVV10", "starting_structure": "a calculated one from the Alexandria database"}, "ground_state": {"method": "r²SCAN+rVV10", "program": "dft", "energy_above_hull_meV_per_atom": 74, "band_gap_eV": 1.05, "band_gap_with_spin_orbit_eV": 0.95, "magnetic_order": "antiferromagnetic"}, "notes_on_the_results": {"notes": ["HSE06 with spin–orbit coupling isn't set up here for magnets. The change that the coupling makes in r²SCAN+rVV10 would leave a gap of 1.79 eV, but what it does to this partly filled shell there needn't hold in HSE06.", "The remaining notes are on the crystal's structure and ground state.", "The ground state's band edges weren't searched for again with spin–orbit coupling, so its gap with that may be too wide."]}, "run_times": {"this_property": ["HSE06 single point with band energies, 2 runs (30 atoms, 12 k-points, bands at 7 k-points, spin-polarised): 32 to 36 min each on 32 vCPUs (Intel Xeon).", "PBEsol+U single point, 2 runs (30 atoms, 4 k-points, spin-polarised): 72 s to 14 min each on 4 vCPUs (Intel Xeon).", "PBEsol+U search for the lowest filling of the orbitals (30 atoms, 4 k-points, spin-polarised, light settings): 7.0 min on 16 vCPUs (Intel Xeon).", "Together these used 39 vCPU-hours."]}}